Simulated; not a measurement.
{"material": "P4/mmm MnIr(110) on I4₁md NbP(001)", "family": "joints between two conductors", "design": {"substrate": "NbP", "film": "MnIr", "fit": 1}, "method": "One abrupt interface between two stoichiometric slabs in vacuum, at 0 K, with the film strained to the substrate. Indices are on the axes of each space group's standard setting. Each crystal was relaxed beforehand in r²SCAN+rVV10 in VASP. The learned potential PET-MAD ranked its faces and endings, and with D3 chose the arrangement, and but for magnetic metals and some other magnets set the film's thinning and inner displacements and each slab's far face, which DFT holds as they are. On earlier builds of our DFT code (PAW, 480 eV, dipole correction), r²SCAN+rVV10 first relaxed up to 6 Å on each side of the interface, and the same atoms of each slab alone, for up to three pairs of endings. The reported pair is the one that then had the highest work of separation less the cost of its two cuts, which is the potential's less what the bare slabs gain in DFT. The (001) of NbP is cut with its metal outermost. Wherever its bare slab's outer plane isn't yet wholly of P, the method starts that slab again with its outer bilayer slid and turned over, so that each Nb lies over an atom of P in the next bilayer, and each P over one of Nb. The film is then joined to the substrate again. PET-MAD, with D3, tries 48 placings of the two relaxed slabs as rigid bodies, and r²SCAN+rVV10 relaxes the best. That cell ends 0.53 J/m² below the first, so it's reported, and its positions from the learned potential are that placing's. In the reported joined cell, NbP's outer plane is wholly of P. The other bare slab is the search's own, and may not be its lowest.", "check_against_measurements": {"summary": "The works were compared with published values for 30 pairs. The 6 pairs of solid elements, whose values rest on estimated surface energies, were 0.27 J/m² off (root mean square), but the 24 of a metal on a carbide, nitride or boride, mostly measured as liquid drops and then raised by 28% (the median by which the solid metals' calculated surface energies exceed their liquids' measured surface tensions), were 1.3 J/m² too high on average, and their differences hardly beat predicting none (1.15 against 1.26 J/m²). The work functions of 41 faces, nearly all of elements, were 0.31 eV off, and 0.11 eV too low on average. Works between other compounds, and the distance, are unchecked. About a fifth of the library was added after this comparison: most of its magnets, ordered alloys and semimetals, every crystal of over 24 atoms, and those with Pr, Nd or a noble gas.", "properties": {"work of separation": {"bar": "missed, with an error in a change of 1.18 J/m², against a bar of 0.45 and 1.44 for predicting no change", "least_change_taken_as_resolved": "1.45 J/m²"}, "contact potential": {"bar": "missed, with an error in a change of 0.41 eV, against a bar of 0.30 and 0.82 for predicting no change", "least_change_taken_as_resolved": "0.45 eV"}}}, "warnings": ["r²SCAN often makes a magnetic metal's moments too large, as it may MnIr's.", "Nothing tests how far the two crystals would react in time, or whether this interface could be grown. Other faces, endings or oxygen contents can give very different values."], "caution": "Some of these results are doubtful; see the notes after them.", "substrate": {"formula": "NbP", "space_group": "I4_1md", "lattice_lengths_A": [3.334, 3.334, 11.399], "face": "(001)", "cells_in_the_ending": 1, "outer_planes_before_relaxing": "Nb, P at 0.9 Å, Nb at 2.8 Å", "on_the_relaxed_bare_face": "each element's outermost atom lies at a depth of 0.0 Å for P and 0.8 Å for Nb", "bare_work_function_eV": 4.59}, "film": {"formula": "MnIr", "space_group": "P4/mmm", "lattice_lengths_A": [2.728, 2.728, 3.598], "face": "(110)", "cells_in_the_ending": 1, "outer_planes_before_relaxing": "MnIr, MnIr at 1.9 Å", "on_the_relaxed_bare_face": "each element's outermost atom lies at a depth of 0.0 Å for Mn and 0.1 Å for Ir", "note": "The lattice lengths are the unstrained crystal's, and the bare levels the strained film's.", "bare_work_function_eV": 4.85}, "fit": "4 cells of MnIr(110) on 5 of NbP(001), with [001] along [2-10], in 55.6 Å² and 98 atoms; the film is strained by +3.6% and −3.4% in the plane and −0.1% along its normal", "values": {"work_of_separation_J_per_m2": 3.68, "shortest_distance_across_A": 2.25, "contact_potential_eV": 0.26}, "standard_errors": {}, "definitions": {"work_of_separation_J_per_m2": "The energy to part the interface into two relaxed slabs, with the film still strained.", "shortest_distance_across_A": "The shortest distance between an atom of the substrate and one of the film.", "contact_potential_eV": "The film's work function less the substrate's, on the bare faces that join."}, "search": ["the learned potential PET-MAD, with D3's dispersion, relaxed 32 placings, and has a work of separation of 4.97 J/m² for the first joined cell, against its own bare slabs", "NbP ends, before relaxing and in one cell of its face, in Nb, P at 0.9 Å, Nb at 2.8 Å", "MnIr ends, before relaxing and in one cell of its face, in MnIr, MnIr at 1.9 Å", "MnIr's (110) is (100) on the fcc-like axes that are often used for it", "the potential has no spin, and was given V in place of Mn", "in the search, magnetic MnIr kept its bulk's structure throughout"], "other_endings": [], "bonding": "shortest distance across 2.25 Å (Ir–P, the film's atom first); contacts within 1.17 times their covalent radii and 0.7 Å of both atoms' shortest: Ir–P 10.8 per nm² at 2.25–2.40 Å, Mn–P 10.8 per nm² at 2.33–2.62 Å, Ir–Nb 3.6 per nm² at 2.91 Å, Mn–Nb 3.6 per nm² at 3.00 Å", "magnetism": ["bulk MnIr is antiferromagnetic, with 3.4 µB on Mn, which came lowest from 6 collinear starts in VASP's r²SCAN before it was relaxed, by 252 meV for each magnetic atom; longer and non-collinear orders weren't tried, and the real crystal's may differ", "in our DFT code, by Hirshfeld's partition and not in VASP's spheres, its magnetic atoms nearest the interface have 3.5 to 3.6 µB on Mn, against 3.9 µB on Mn at the bare face; inside the slab they have 3.3 µB on Mn", "MnIr's cells are counted as magnetic ones, and its slab's moments needn't cancel", "with spins started as in the bulk, the joined cell has 0.8 µB, and its parts 0.3"], "moments_of_the_structures_atoms_bohr_magnetons": [-0.0, 0.0, 0.0, 0.0, 0.0, 0.0, 0.0, 0.0, 0.02, -0.0, -0.0, -0.0, -0.0, 0.0, 0.0, -0.01, 0.0, 0.01, 0.02, -0.05, -0.0, -0.0, 0.0, 0.0, 0.0, -0.0, 0.0, 0.01, 0.02, -0.02, -0.0, 0.0, 0.0, 0.0, 0.0, -0.01, 0.0, 0.01, 0.01, -0.02, -0.0, -0.0, -0.0, 0.0, 0.0, -0.01, 0.0, 0.0, 0.01, -0.0, 0.11, -3.82, 3.4, 0.16, -0.01, -3.26, 3.3, 0.01, -0.06, -3.32, 3.6, 0.13, 0.09, -3.81, 3.41, 0.16, -0.01, -3.26, 3.3, 0.01, -0.1, -3.34, 3.48, 0.12, 0.09, -3.81, 3.4, 0.15, -0.02, -3.26, 3.31, 0.02, -0.05, -3.34, 3.6, 0.17, 0.09, -3.82, 3.41, 0.15, 0.0, -3.26, 3.3, 0.02, -0.01, -3.32, 3.48, 0.17], "structure": {"cell_A": [[3.334, 6.669, 0.0], [-6.669, 3.334, 0.0], [0.0, 0.0, 38.4]], "symbols": "P Nb P Nb P Nb P Nb P Nb P Nb P Nb P Nb P Nb P Nb P Nb P Nb P Nb P Nb P Nb P Nb P Nb P Nb P Nb P Nb P Nb P Nb P Nb P Nb P Nb Ir Mn Mn Ir Ir Mn Mn Ir Ir Mn Mn Ir Ir Mn Mn Ir Ir Mn Mn Ir Ir Mn Mn Ir Ir Mn Mn Ir Ir Mn Mn Ir Ir Mn Mn Ir Ir Mn Mn Ir Ir Mn Mn Ir Ir Mn Mn Ir", "substrate_atoms": 50, "positions_from_the_learned_potential_A": [[-1.67, 4.99, 7.32], [0.0, 6.66, 8.2], [-3.33, 4.99, 10.14], [-1.67, 6.66, 11.11], [-3.33, 3.33, 13.0], [-1.67, 5.0, 13.94], [-1.67, 3.33, 15.84], [0.0, 5.0, 16.7], [-0.0, 8.34, 19.41], [-1.67, 6.67, 18.58], [-1.67, 8.33, 7.32], [-3.33, 3.33, 8.2], [-3.33, 8.33, 10.14], [-5.0, 3.33, 11.11], [-3.33, 6.67, 13.0], [-1.67, 8.34, 13.94], [-1.67, 6.67, 15.84], [-3.33, 1.67, 16.7], [-3.33, 8.34, 19.41], [1.67, 6.67, 18.58], [-5.0, 4.99, 7.32], [-3.33, 6.66, 8.2], [0.0, 1.66, 10.14], [-5.0, 6.66, 11.11], [-6.67, 3.33, 13.0], [-5.0, 5.0, 13.94], [-5.0, 3.33, 15.84], [-3.33, 5.0, 16.7], [-3.34, 5.0, 19.41], [1.67, 3.33, 18.58], [1.67, 4.99, 7.32], [-3.33, 9.99, 8.2], [0.0, 4.99, 10.14], [1.67, 6.66, 11.11], [-0.0, 3.33, 13.0], [1.67, 5.0, 13.94], [-5.0, 6.67, 15.84], [-3.33, 8.34, 16.7], [-0.0, 5.0, 19.41], [-1.67, 3.33, 18.58], [-1.67, 1.66, 7.32], [0.0, 3.33, 8.2], [0.0, 8.33, 10.14], [-1.67, 3.33, 11.11], [-0.0, 6.67, 13.0], [-1.67, 1.67, 13.94], [1.67, 6.67, 15.84], [0.0, 1.67, 16.7], [-0.0, 1.67, 19.41], [-5.0, 3.33, 18.58], [-2.12, 8.29, 31.08], [0.38, 0.79, 31.08], [-4.63, 3.29, 29.15], [2.88, 5.79, 29.15], [-2.12, 8.29, 27.23], [0.38, 0.79, 27.23], [-4.63, 3.29, 25.31], [2.88, 5.79, 25.31], [-2.12, 8.29, 23.37], [0.38, 0.79, 23.39], [-4.63, 3.29, 21.4], [2.88, 5.79, 21.5], [1.21, 6.62, 31.08], [-2.96, 2.45, 31.08], [-1.29, 1.62, 29.15], [-0.46, 7.46, 29.15], [1.21, 6.62, 27.23], [-2.96, 2.45, 27.23], [-1.29, 1.62, 25.31], [-0.46, 7.46, 25.31], [1.21, 6.62, 23.37], [-2.96, 2.45, 23.39], [-1.29, 1.62, 21.4], [-0.46, 7.46, 21.5], [-3.79, 4.96, 31.08], [2.04, 4.12, 31.08], [-2.96, 6.62, 29.15], [1.21, 2.45, 29.15], [-3.79, 4.96, 27.23], [2.04, 4.12, 27.23], [-2.96, 6.62, 25.31], [1.21, 2.45, 25.31], [-3.79, 4.96, 23.37], [2.04, 4.12, 23.39], [-2.96, 6.62, 21.4], [1.21, 2.45, 21.5], [-0.46, 3.29, 31.08], [-1.29, 5.79, 31.08], [0.38, 4.96, 29.15], [-2.12, 4.12, 29.15], [-0.46, 3.29, 27.23], [-1.29, 5.79, 27.23], [0.38, 4.96, 25.31], [-2.12, 4.12, 25.31], [-0.46, 3.29, 23.37], [-1.29, 5.79, 23.39], [0.38, 4.96, 21.4], [-2.12, 4.12, 21.5]], "relaxed_positions_A": [[-1.67, 4.99, 7.32], [0.0, 6.66, 8.2], [-3.33, 4.99, 10.14], [-1.67, 6.66, 11.11], [-3.33, 3.33, 13.0], [-1.67, 5.0, 13.94], [-1.67, 3.33, 15.83], [0.0, 5.0, 16.7], [-0.04, 8.39, 19.39], [-1.64, 6.63, 18.62], [-1.67, 8.33, 7.32], [-3.33, 3.33, 8.2], [-3.33, 8.33, 10.14], [-5.0, 3.33, 11.11], [-3.33, 6.67, 13.0], [-1.67, 8.34, 13.94], [-1.68, 6.67, 15.85], [-3.33, 1.66, 16.71], [-3.29, 8.29, 19.39], [1.67, 6.67, 18.73], [-5.0, 4.99, 7.32], [-3.33, 6.66, 8.2], [0.0, 1.66, 10.14], [-5.0, 6.66, 11.11], [-6.67, 3.33, 13.0], [-5.0, 5.0, 13.94], [-4.98, 3.33, 15.85], [-3.33, 5.0, 16.73], [-3.34, 5.0, 19.63], [1.7, 3.37, 18.52], [1.67, 4.99, 7.32], [-3.33, 9.99, 8.2], [0.0, 4.99, 10.14], [1.67, 6.66, 11.11], [0.0, 3.33, 13.0], [1.67, 5.0, 13.94], [-5.0, 6.67, 15.83], [-3.33, 8.35, 16.71], [-0.03, 4.92, 19.38], [-1.69, 3.3, 18.52], [-1.67, 1.66, 7.32], [0.0, 3.33, 8.2], [0.0, 8.33, 10.14], [-1.67, 3.33, 11.11], [0.0, 6.67, 13.0], [-1.67, 1.67, 13.94], [1.67, 6.67, 15.86], [0.01, 1.67, 16.7], [0.03, 1.75, 19.38], [-5.03, 3.37, 18.61], [-1.67, 8.34, 31.03], [0.83, 0.84, 31.03], [-4.17, 3.34, 29.1], [3.33, 5.84, 29.1], [-1.67, 8.34, 27.17], [0.83, 0.84, 27.17], [-4.17, 3.35, 25.25], [3.34, 5.85, 25.25], [-1.67, 8.34, 23.27], [0.83, 0.86, 23.37], [-3.94, 3.17, 21.4], [3.4, 6.12, 21.31], [1.66, 6.68, 31.03], [-2.5, 2.51, 31.03], [-0.84, 1.67, 29.1], [-0.0, 7.51, 29.1], [1.66, 6.68, 27.17], [-2.5, 2.51, 27.17], [-0.83, 1.67, 25.25], [-0.01, 7.5, 25.25], [1.67, 6.68, 23.3], [-2.5, 2.5, 23.39], [-1.14, 1.83, 21.4], [-0.08, 7.23, 21.32], [-3.34, 5.01, 31.03], [2.5, 4.17, 31.03], [-2.5, 6.68, 29.1], [1.66, 2.51, 29.1], [-3.34, 5.01, 27.17], [2.5, 4.17, 27.17], [-2.5, 6.67, 25.25], [1.66, 2.51, 25.23], [-3.34, 5.01, 23.25], [2.5, 4.18, 23.39], [-2.73, 6.84, 21.4], [1.55, 2.15, 21.16], [-0.0, 3.34, 31.03], [-0.84, 5.84, 31.03], [0.83, 5.01, 29.1], [-1.67, 4.17, 29.1], [-0.0, 3.34, 27.17], [-0.84, 5.84, 27.17], [0.83, 5.01, 25.25], [-1.66, 4.17, 25.23], [-0.0, 3.34, 23.21], [-0.84, 5.83, 23.37], [1.13, 4.86, 21.41], [-1.55, 4.54, 21.15]], "largest_force_eV_per_A": 0.032}, "notes_on_the_results": {"warnings": ["The joined cell has rearranged, moving an atom of Nb in NbP by 2.0 Å, and another search could end elsewhere.", "Alone, the slab of NbP has rearranged, moving an atom of Nb by 2.0 Å, much as in the joined cell. Its bare levels are that slab's, and the work is measured against it.", "The new slab is one more start, and not a search of the face's reconstructions, and the second joined cell is one more placing. A lower joined cell would have a higher work, and could have another line-up and dipole. The comparison with measurements had each search's own bare slabs and joined cell, so it doesn't test a work that is found this way."]}, "run_times": ["structure search with the learned potential PET-MAD and D3 (98 atoms): 135 s on 16 vCPUs (AMD EPYC).", "r²SCAN+rVV10 relaxation of a slab in our DFT code, 3 runs (48 to 98 atoms): 47 to 470 s each on 16 vCPUs (AMD EPYC).", "r²SCAN+rVV10 single point of a slab in our DFT code, 3 runs (48 to 98 atoms): 34 to 279 s each on 16 vCPUs (AMD EPYC, Intel Xeon).", "r²SCAN+rVV10 single point of a slab, with spin, in our DFT code, 2 runs (98 atoms): 154 to 178 s each on 32 vCPUs (AMD EPYC).", "r²SCAN+rVV10 single point of a slab in our DFT code, 2 runs (50 atoms): 46 to 48 s each on 8 vCPUs (AMD EPYC).", "r²SCAN+rVV10 single point of a slab, with spin, in our DFT code (48 atoms): 104 s on 16 vCPUs (AMD EPYC).", "r²SCAN+rVV10 relaxation of a slab in our DFT code (50 atoms): 68 s on 8 vCPUs (AMD EPYC).", "search of a film's placings with the learned potential PET-MAD and D3 (98 atoms): 46 s on 16 vCPUs (Intel Xeon).", "r²SCAN+rVV10 relaxation of a slab in our DFT code (98 atoms): 1,193 s on 16 vCPUs (AMD EPYC)."]}